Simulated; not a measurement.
{"formula": "LaYPSe", "space_group": "R3m", "property": "Bader charges", "method": {"name": "r²SCAN+rVV10, with Bader's analysis of the density", "program": "our DFT code", "known_error": "In our tests on over 100 crystals, our DFT code's and VASP's mean charges of an element differed by 0.01 e in the median, and by about 0.3 e at most, in perchlorates, where our DFT code's match a calculation with all the electrons."}, "notes": ["A Bader charge is not an oxidation state: in a salt it's usually smaller, and in an alloy it also counts how the atoms share the space.", "Our own script averages the atoms' charges, and gives any maximum of the density on a bond between two like atoms of a non-metal or metalloid to those atoms.", "Electrons between the atoms, as in an electride, count as an atom's unless the density has a maximum there."], "values": {"mean_charges_e": {"La": 1.59, "Y": 1.81, "P": -1.94, "Se": -1.46}, "mean_basin_volumes_Å3": {"La": 22.5, "Y": 15.7, "P": 31.0, "Se": 32.6}}, "structure": {"cell": {"a": 4.13, "c": 20.675}, "sites": [["La", "3a", 0, 0, 0], ["Y", "3a", 0, 0, 0.4879], ["P", "3a", 0, 0, 0.7494], ["Se", "3a", 0, 0, 0.2385]], "relaxed_in": "r²SCAN+rVV10", "starting_structure": "a calculated one from the Alexandria database"}, "ground_state": {"method": "r²SCAN+rVV10", "program": "our DFT code", "energy_above_hull_meV_per_atom": 16, "magnetic_order": "none"}, "run_times": {"this_property": ["Our DFT code, r²SCAN+rVV10 single point with Bader charges (4 atoms, 2,048 k-points): 31 s on 4 vCPUs (AMD EPYC)."]}}